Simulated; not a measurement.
{"material": "amorphous Ta₂O₅", "defect": "Sn in place of Ta", "method": "These results are calculated by density functional theory, in the hybrid HSE06 unless a key names another functional. The film is modelled by 6 periodic cells, with no surface, which were chosen from 8 for a low energy and a wide gap. First the learned potential PET-MAD-S 1.6 quenched them from the melt at about 70 K/ps, with springs to keep hot anions from pairing. r²SCAN then aged each by keeping whichever of over 100 local disturbances lowered it, and r²SCAN+rVV10 relaxed it to zero stress. Plain r²SCAN then relaxed its atoms once more. Each site is a random Ta atom of a cell. The film only relaxes about the defect, and isn't melted or annealed with it, so an impurity that was there during growth may be bonded otherwise. Our plane-wave PAW DFT code relaxed each charge at fixed volume and spin, first in r²SCAN (500 eV) from distorted starts and from the neighbouring charges' structures, and then in HSE06 (450 eV) from the best of those, at Γ. Spin–orbit coupling and zero-point motion are left out. Charged cells have Kumagai and Oba's correction, and vertical levels that of Gake et al., both in our own code, with the film's dielectric constants from perturbation theory in r²SCAN, at Γ in one to three of its cells.", "known_error": "In our tests, mostly on vacancies, H and main-group guests in oxides and nitrides, a site's thermodynamic level in HSE06 moved by 0.05 eV in VASP at the same structures (root mean square), by 0.2 in a cell four times as large, and by 0.2 with 60% more starts, which moved a mean of six sites by 0.1. Most hardly moved, and a few by 1 eV or more. Those starts moved HSE06's vertical levels by 0.4 eV, and formation energies in both HSE06 and r²SCAN by 0.2, apart from two sites in Si₃N₄. Where we compared them, HSE06's gaps of such cells lay from about 1.5 eV under measured ones (SiO₂ and AlN) to about 1 over (Nb₂O₅), so whether a level near an edge is in a real film's gap isn't settled.", "check_against_measurements": "In HSE06, eleven vertical levels in amorphous oxides were 0.9 eV from measured absorption, photoemission and detrapping energies (root mean square), which misses our bar of 0.6, though an absorption also has the attraction that these leave out. The error in a change was 1.2 eV, against 2.1 for predicting none. HSE06's thermodynamic levels in two silicate glasses failed against redox potentials in melts: under 80% of pairs were in order, and changes were worse than predicting none. A melt compensates each charge and these cells don't, and the errors follow the defect's charge, by about 1 eV for each unit.", "definitions": "A level is the Fermi level at which two relaxed charges are equal in energy, whatever barrier lies between them. A vertical level keeps the atoms of its first charge, and has no attraction between electron and hole. Each method's edges are its own highest filled and lowest empty levels of the same cell with nothing added. They can be tail states, and they and the film's own traps can lie on the miscoordinated atoms that a fast quench leaves. U is the level at which a charge gains an electron less that at which it loses one. It is given only at sites where every carrier is on or beside the defect, and the spin on the Sn changes in both steps with no bond between anions made or broken, so its mean needn't be the difference of the mean levels. A carrier counts as spread if under about half of it lies in a sphere of 15 atoms' volume. So small a cell can't hold a shallow, hydrogen-like state. A state with no unpaired electron is spin-restricted. Each method has its own state of each charge, which is the lowest that it found, except that one with a spread carrier has to be 0.7 eV lower to count, and one with a carrier trapped elsewhere 0.5 eV. Charges that weren't tried can be lower, as the film itself can trap further carriers. A bond is any contact within 0.45 Å of the covalent radii's sum that no third atom bridges at over 80°. Formation energies have the Fermi level at the method's own valence edge, and exchange atoms with grey Sn and bcc Ta. They leave out what the glass itself gained, where undoing the defect shows a gain. If the Sn held all the change, its formal valence would be the charge plus 5. An atom's spin or share is that in its Voronoi cell.", "charges_tried": ["0", "−1", "−2", "−3"], "site": "3 of 6", "place_angstrom": [8.53, -0.27, 9.2], "bonds_of_the_Ta_that_was_there_in_r2scan": "O at 1.85, O at 1.92, O at 1.94, O at 1.98, O at 2.02, O at 2.10 Å", "the_host_cells_atoms_by_number_of_bonds_in_r2scan": {"O": {"2": 53, "3": 22}, "Ta": {"5": 11, "6": 16, "7": 3}}, "structure_before_relaxing_made_from_the_r2scan_host": {"lattice_angstrom": [[11.624, -0.407, 0.183], [-0.397, 11.579, -0.076], [0.184, -0.077, 10.814]], "positions_angstrom": {"O1": [2.91, 5.74, 5.23], "O2": [9.47, 3.87, 9.41], "O3": [9.46, 6.57, 5.04], "O4": [4.05, 11.35, 11.11], "O5": [1.87, 8.79, 4.01], "O6": [4.8, 4.68, 3.79], "O7": [8.58, 9.22, 6.25], "O8": [9.9, 10.97, 2.96], "O9": [0.18, 5.49, 5.6], "O10": [2.19, 9.93, 1.69], "O11": [-0.23, 8.32, 6.18], "O12": [9.39, 3.57, 1.46], "O13": [-0.16, 4.14, 3.32], "O14": [2.23, 11.22, 5.72], "O15": [3.24, 1.93, 1.43], "O16": [4.48, 6.99, 6.96], "O17": [4.44, 8.81, 9.88], "O18": [5.48, 8.97, 5.09], "O19": [1.56, 3.87, 1.14], "O20": [4.92, 6.21, 9.63], "O21": [5.24, 0.93, 8.6], "O22": [9.74, 9.31, 0.92], "O23": [8.48, 1.84, 3.33], "O24": [10.16, 2.31, 7.24], "O25": [7.59, 8.34, 3.46], "O26": [4.18, 1.59, 3.75], "O27": [10.09, -0.37, 7.92], "O28": [4.41, 3.44, 9.27], "O29": [1.49, 6.33, 2.96], "O30": [11.2, 1.51, 1.53], "O31": [-0.09, 6.08, 8.19], "O32": [5.13, 4.33, 6.66], "O33": [-0.27, 8.4, 2.58], "O34": [5.94, 2.55, 2.35], "O35": [7.23, 10.84, 2.43], "O36": [6.73, 3.68, 8.77], "O37": [1.76, 13.21, -1.05], "O38": [2.32, 7.27, 9.05], "O39": [6.88, 7.98, 7.79], "O40": [6.9, 8.16, 10.64], "O41": [7.65, 4.67, 3.51], "O42": [7.25, 4.02, 0.59], "O43": [9.58, 0.05, 10.85], "O44": [4.47, 10.83, 3.06], "O45": [11.07, 4.9, 0.4], "O46": [9.02, 6.4, 2.07], "O47": [0.69, 7.58, 11.17], "O48": [9.08, 4.74, 6.98], "O49": [2.39, 8.75, 6.8], "O50": [6.99, 10.84, 4.9], "O51": [8.37, 1.56, 9.04], "O52": [4.29, 4.05, 0.85], "O53": [3.9, 2.04, 6.41], "O54": [9.53, 7.35, 7.84], "O55": [-0.35, 10.74, 5.89], "O56": [5.95, 5.96, 11.87], "O57": [0.88, 0.93, 7.91], "O58": [3.18, -1.08, 8.9], "O59": [7.08, 11.04, 7.51], "O60": [3.07, 7.34, 1.13], "O61": [5.25, 8.53, 2.11], "O62": [0.72, -0.31, 0.19], "O63": [7.61, 5.75, 9.79], "O64": [0.04, 9.92, 8.49], "O65": [0.96, 2.04, 5.49], "O66": [4.92, 9.73, 7.63], "O67": [6.52, 6.42, 5.03], "O68": [2.02, 0.41, 3.39], "O69": [6.92, -0.78, 10.13], "O70": [1.96, 4.55, 9.61], "O71": [7.03, 2.34, 6.74], "O72": [9.84, 0.5, 5.37], "O73": [8.9, 9.35, 9.11], "O74": [9.72, 6.78, 10.38], "O75": [2.49, 3.43, 3.85], "Ta76": [10.29, 7.63, 1.27], "Ta77": [10.3, 11.22, 1.13], "Ta78": [0.98, 6.12, 9.67], "Ta79": [8.75, 0.09, 3.91], "Ta80": [5.81, 4.73, 10.26], "Ta81": [4.82, 5.68, 5.52], "Ta82": [10.14, 9.24, 7.38], "Ta83": [10.43, 6.03, 6.7], "Ta84": [1.26, 9.54, 5.57], "Ta85": [11.37, 3.35, 1.74], "Ta86": [1.44, 5.05, 4.26], "Ta87": [9.15, 4.9, 10.83], "Ta88": [5.32, 2.56, 7.62], "Ta89": [5.12, -0.74, 9.55], "Ta90": [1.64, 8.18, 2.1], "Ta91": [2.95, 3.08, 10.59], "Ta92": [7.98, 7.63, 9.27], "Ta93": [4.91, 7.6, 0.51], "Ta94": [6.03, 9.7, 3.36], "Ta95": [7.65, 3.27, 2.39], "Ta96": [1.54, -0.26, 9.19], "Ta97": [6.67, 9.5, 6.53], "Ta98": [4.18, 3.25, 2.73], "Ta99": [2.67, 1.37, 5.02], "Ta100": [3.47, 0.06, 2.2], "Ta101": [11.16, 0.83, 6.7], "Ta102": [8.04, 6.6, 3.88], "Ta103": [8.47, 3.08, 7.84], "Ta104": [3.69, 8.22, 8.07], "Sn105": [8.53, -0.27, 9.2]}}, "gap_in_hse06_ev": 4.79, "gap_in_r2scan_ev": 3.71, "levels": [{"charges": "0/−1", "above_valence_edge_in_hse06_ev": 1.13, "below_conduction_edge_in_hse06_ev": 3.66, "above_valence_edge_in_r2scan_ev": 0.45, "notes_on_hse06": ["Here the spin changes on the atoms beside the Sn, and hardly on the Sn itself."]}, {"charges": "−1/−2", "above_valence_edge_in_hse06_ev": 4.85, "below_conduction_edge_in_hse06_ev": -0.06, "above_valence_edge_in_r2scan_ev": 3.9, "notes_on_hse06": ["Here it lies above the conduction edge, so charge −2 is at best metastable.", "Here a carrier lies mainly on the film's atoms beyond the defect's first neighbours at charge −2, in a trap that the film has anyway or that the defect made."]}, {"charges": "−2/−3", "above_valence_edge_in_hse06_ev": 3.31, "below_conduction_edge_in_hse06_ev": 1.49, "above_valence_edge_in_r2scan_ev": 2.56, "notes_on_hse06": ["Here a carrier lies mainly on the film's atoms beyond the defect's first neighbours at charge −2, in a trap that the film has anyway or that the defect made."]}, {"charges": "−1/−3", "above_valence_edge_in_hse06_ev": 4.08, "below_conduction_edge_in_hse06_ev": 0.71, "above_valence_edge_in_r2scan_ev": 3.23}], "vertical_levels": [{"from_charge": "0", "to_charge": "−1", "above_valence_edge_in_hse06_ev": 2.75, "below_conduction_edge_in_hse06_ev": 2.04}, {"from_charge": "−3", "to_charge": "−2", "above_valence_edge_in_hse06_ev": 1.52, "below_conduction_edge_in_hse06_ev": 3.28}], "states_in_hse06": [{"charge": "0", "unpaired_electrons": 1, "carriers": "on or beside the defect", "lowest_of_the_charges_tried_at_fermi_levels": "below 1.13 eV", "formation_energy_in_r2scan_ev": 6.83, "bonds_of_the_added_Sn": "O at 1.95, O at 1.97, O at 1.98, O at 2.03, O at 2.05, O at 2.15 Å", "atoms_with_most_spin": [{"atom": "O59", "spin": 0.85, "from_the_added_atom_angstrom": 2.1, "bonds": "Ta at 1.99, Sn at 2.15 Å"}], "other_minima": [{"uncorrected_energy_over_this_in_hse06_ev": 0.23, "unpaired_electrons": 1, "carriers": "some trapped elsewhere in the film"}, {"uncorrected_energy_over_this_in_hse06_ev": 0.25, "unpaired_electrons": 1}], "unpaired_electrons_tried_in_either_method": [1], "starts": {"HSE06": 3, "r²SCAN": 8}, "largest_force_ev_per_angstrom": 0.049, "relaxed_positions_of_atoms_that_moved_over_0.15_angstrom": {"Ta97": [6.6, 9.36, 6.48], "Sn105": [8.64, -0.35, 9.31]}}, {"charge": "−1", "unpaired_electrons": 0, "lowest_of_the_charges_tried_at_fermi_levels": "above 1.13 eV and below 4.08 eV", "formation_energy_in_r2scan_ev": 7.28, "correction_included_in_hse06_ev": 0.09, "bonds_of_the_added_Sn": "O at 1.96, O at 1.99, O at 2.00, O at 2.02, O at 2.06, O at 2.07 Å", "unpaired_electrons_tried_in_either_method": [0], "starts": {"HSE06": 1, "r²SCAN": 7}, "largest_force_ev_per_angstrom": 0.015}, {"charge": "−2", "unpaired_electrons": 1, "carriers": "some trapped elsewhere in the film", "formation_energy_in_r2scan_ev": 11.18, "correction_included_in_hse06_ev": 0.28, "bonds_of_the_added_Sn": "O at 1.96, O at 1.98, O at 2.01, O at 2.02, O at 2.06, O at 2.08 Å", "atoms_with_most_spin": [{"atom": "Ta88", "spin": 0.4, "from_the_added_atom_angstrom": 4.7, "bonds": "O at 1.95, O at 1.96, O at 1.97, O at 2.00, O at 2.12, O at 2.16 Å"}, {"atom": "Ta81", "spin": 0.11, "from_the_added_atom_angstrom": 7.4, "bonds": "O at 1.78, O at 1.92, O at 1.93, O at 1.99, O at 2.01 Å"}], "other_minima": [{"uncorrected_energy_over_this_in_hse06_ev": 0.54, "unpaired_electrons": 1, "carriers": "on or beside the defect"}], "unpaired_electrons_tried_in_either_method": [1], "starts": {"HSE06": 3, "r²SCAN": 8}, "largest_force_ev_per_angstrom": 0.039}, {"charge": "−3", "unpaired_electrons": 0, "carriers": "on or beside the defect", "lowest_of_the_charges_tried_at_fermi_levels": "above 4.08 eV", "formation_energy_in_r2scan_ev": 13.75, "correction_included_in_hse06_ev": 0.55, "bonds_of_the_added_Sn": "O at 2.03, O at 2.06, O at 2.15, O at 2.19, O at 2.23, Ta at 2.95 Å", "unpaired_electrons_tried_in_either_method": [0, 2], "starts": {"HSE06": 1, "r²SCAN": 16}, "largest_force_ev_per_angstrom": 0.016, "relaxed_positions_of_atoms_that_moved_over_0.15_angstrom": {"O1": [2.95, 5.82, 5.07], "O3": [9.47, 6.41, 4.99], "O8": [9.89, 11.18, 2.89], "O12": [9.44, 3.78, 1.58], "O22": [9.51, 9.49, 0.95], "O23": [7.95, 2.05, 4.05], "O25": [7.45, 8.15, 3.46], "O29": [1.36, 6.36, 2.9], "O30": [11.16, 1.7, 1.11], "O32": [4.99, 4.32, 6.71], "O33": [-0.34, 8.54, 2.5], "O35": [7.25, 10.69, 2.51], "O41": [7.71, 4.61, 3.31], "O43": [8.92, 1.18, 12.65], "O51": [8.33, 1.61, 9.21], "O58": [3.09, -1.0, 9.05], "O59": [7.16, 10.98, 7.74], "O62": [0.22, -0.16, 0.02], "O67": [6.56, 6.25, 5.09], "O69": [6.83, -0.76, 10.26], "O73": [8.99, 9.2, 9.08], "Ta76": [10.19, 7.83, 1.2], "Ta77": [9.88, 11.53, 1.09], "Ta79": [8.62, 0.3, 3.81], "Ta95": [7.78, 2.95, 2.35], "Ta97": [6.77, 9.65, 6.59], "Ta102": [8.03, 6.41, 3.84], "Ta103": [8.46, 2.94, 8.0], "Sn105": [8.73, -0.34, 9.6]}}]}